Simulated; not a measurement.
{"material": "amorphous Ti₀.₈Tb₀.₂O₁.₁₆N₀.₅ on GaN", "family": "amorphous insulators on GaN and silicon carbide", "design": {"channel": "GaN", "host": "Ti", "guest": "Tb", "share": 0.2, "nitrogen": 0.3}, "what": "one cell of amorphous Ti₀.₈Tb₀.₂O₁.₁₆N₀.₅", "formula": "Tb8Ti32N20O46", "method": "Quenched from the melt with the learned potential PET-MAD, which also gave the vibrations, and relaxed with its cell in r²SCAN (our DFT code). The gap with vibrations is from one snapshot, so its difference from the gap at rest is noisy. A gap is at Γ. It passes over one filled level for every 20 anions, and up to as many empty ones that are spread over fewer than ten atoms. The optical permittivity is from r²SCAN in VASP.", "check_against_measurements": {"summary": "Barriers for holes were compared with 18 photoemission values from three groups, mostly of simple oxides on GaN. A change of insulator within one group's values was 0.63 eV off, against 1.03 eV for predicting no change, but among the metal oxides alone it was hardly better than predicting no change. Barriers for electrons failed the same check (1.6 eV off, no better than no change), and oxynitrides, the interface's own dipole and the other properties are unchecked.", "properties": {"barrier for holes": {"bar": "missed, with an error in a change of 0.63 eV, where 0.5 was allowed and predicting no change gives 1.03", "least_change_taken_as_resolved": "0.65 eV"}}, "failed": {"barrier for electrons": "an error in a change of 1.63 eV, against a bar of 0.50 and 1.60 for predicting no change"}}, "known_limit": "Against 12 measured cases on GaN and SiC, ten of this method's conduction edges were within about 0.8 eV, as often high as low. MgO's was about 3 eV too low, and that of an oxide of Al and Ti 1.5 eV too high. So a change in the barrier for electrons between insulators was no better than predicting none. Where our DFT code holds a lanthanide's 4f shell in the core, it uses pslibrary's PAW files with an added f projector. That projector was set by agreement with VASP, so a repeat in VASP isn't wholly independent.", "caveats": ["The learned potential treated Tb as Y. DFT has Tb with its 4f shell in the core, so the edges leave out any 4f levels.", "By our own rule, a cell is partly crystallised if its cations' strongest Bragg peak is over half a perfect crystal's. Glassy ones have 0.15 to 0.4 of it, and some lie between.", "The hybrid's gaps of these glasses can miss those of real films by about 2 eV either way. Silica's is 9.9 eV against a measured 8.9 (Afanas'ev and Stesmans, 2000), and MgO's barriers on GaN are 2.3 eV for holes and 0.1 for electrons, against a measured 1.2 and 2.8 (Supardan and colleagues, 2019)."], "quench_ps": 13.8, "partly_crystallised": false, "gap_ev": {"r2scan": 2.28, "hse06": 3.091, "dielectric_dependent_pbe0": 3.137, "dielectric_dependent_pbe0_with_vibrations": 2.935}, "cations": {"Tb": {"anions_around": 7.0, "median_bond_angstrom": 2.363}, "Ti": {"anions_around": 5.5, "median_bond_angstrom": 1.957}}, "largest_force_left_ev_angstrom": 0.038, "structure_from_learned_potential": {"lattice_angstrom": [[10.903, 0.0, 0.0], [0.0, 10.903, 0.0], [0.0, 0.0, 10.903]], "sites_fractional": [["O", 0.5529, 0.0348, 0.2016], ["Ti", 0.3419, 0.6098, 0.3467], ["O", 0.4201, 0.1853, 0.8984], ["O", 0.7094, 0.1444, 0.4792], ["Tb", 0.5008, 0.2154, 0.2765], ["Tb", 0.6142, 0.7218, 0.5979], ["Ti", 0.8182, 0.4982, 0.586], ["Ti", 0.6141, 0.6727, 0.2925], ["Ti", 0.9231, 0.8241, 0.9623], ["Ti", 0.8266, 0.9465, 0.6635], ["O", 0.7936, 0.7072, 0.9844], ["N", 0.2134, 0.2396, 0.4622], ["O", 0.9246, 0.1721, 0.9221], ["O", 0.3029, 0.9683, 0.916], ["O", 0.8039, 0.1322, 0.7221], ["O", 0.6317, 0.072, 0.9262], ["O", 0.304, 0.9066, 0.181], ["Ti", 0.3731, 0.1486, 0.5268], ["O", 0.895, 0.3766, 0.4232], ["O", 0.5957, 0.811, 0.4087], ["O", 0.6796, 0.5079, 0.9295], ["N", 0.9832, 0.118, 0.4052], ["O", 0.9463, 0.4579, 0.9174], ["Ti", 0.606, 0.4806, 0.7662], ["O", 0.7937, 0.6832, 0.2686], ["N", 0.2298, 0.3811, 0.9816], ["O", 0.0881, 0.2954, 0.2232], ["O", 0.4211, 0.7976, 0.6462], ["N", 0.8413, 0.1626, 0.2196], ["N", 0.6659, 0.361, 0.3093], ["N", 0.7303, 0.5751, 0.4589], ["O", 0.9758, 0.6886, 0.8418], ["Ti", 0.8354, 0.5771, 0.8777], ["Ti", 0.8352, 0.5109, 0.3233], ["Ti", 0.704, 0.96, 0.1786], ["Ti", 0.8592, 0.7999, 0.3884], ["O", 0.054, 0.7494, 0.0688], ["N", 0.4696, 0.586, 0.8152], ["O", 0.3107, 0.3535, 0.7087], ["Ti", 0.1805, 0.1631, 0.3002], ["O", 0.4437, 0.7127, 0.2306], ["Ti", 0.8044, 0.0513, 0.924], ["Ti", 0.2814, 0.2741, 0.8576], ["O", 0.2741, 0.729, 0.9659], ["N", 0.8431, 0.9119, 0.8308], ["O", 0.203, 0.6992, 0.2744], ["O", 0.5126, 0.1531, 0.648], ["Ti", 0.2147, 0.8731, 0.0236], ["Tb", 0.5864, 0.6843, 0.9939], ["O", 0.6074, 0.5628, 0.1585], ["Ti", 0.9892, 0.1813, 0.7572], ["Ti", 0.6288, 0.9836, 0.4641], ["Tb", 0.9375, 0.3106, 0.0686], ["N", 0.698, 0.3697, 0.5958], ["O", 0.2038, 0.8408, 0.7207], ["Ti", 0.5848, 0.4251, 0.4635], ["Ti", 0.9452, 0.0213, 0.2579], ["O", 0.0222, 0.0288, 0.6782], ["Ti", 0.2238, 0.3824, 0.1494], ["N", 0.2944, 0.0465, 0.6546], ["N", 0.218, 0.019, 0.427], ["Ti", 0.6682, 0.4045, 0.1409], ["Ti", 0.4469, 0.8816, 0.2704], ["O", 0.8386, 0.4597, 0.1618], ["N", 0.232, 0.6038, 0.7476], ["N", 0.8728, 0.8123, 0.565], ["Ti", 0.1815, 0.0023, 0.7928], ["Ti", 0.2886, 0.8851, 0.5646], ["O", 0.3511, 0.82, 0.4022], ["O", 0.1097, 0.0267, 0.2033], ["Tb", 0.0933, 0.4149, 0.479], ["O", 0.2714, 0.5399, 0.4955], ["O", 0.0246, 0.2678, 0.621], ["Ti", 0.1772, 0.8801, 0.3304], ["Tb", 0.129, 0.5721, 0.9352], ["Ti", 0.1024, 0.1158, 0.5307], ["Tb", 0.481, 0.9998, 0.7911], ["Ti", 0.056, 0.6634, 0.2186], ["Ti", 0.6683, 0.2113, 0.6497], ["N", 0.0027, 0.8393, 0.3061], ["N", 0.1466, 0.1727, 0.8281], ["N", 0.7778, 0.9463, 0.3343], ["O", 0.15, 0.8072, 0.4985], ["Ti", 0.8299, 0.2195, 0.3753], ["O", 0.5151, 0.5213, 0.6088], ["N", 0.6525, 0.9361, 0.628], ["Ti", 0.5807, 0.2353, 0.9552], ["N", 0.7465, 0.5869, 0.72], ["N", 0.844, 0.9554, 0.068], ["O", 0.7336, 0.2826, 0.0265], ["O", 0.4983, 0.8205, 0.879], ["Tb", 0.054, 0.715, 0.6501], ["O", 0.5203, 0.3158, 0.0951], ["O", 0.986, 0.5277, 0.6089], ["O", 0.3203, 0.4817, 0.2484], ["O", 0.3085, 0.2266, 0.2124], ["Ti", 0.3401, 0.5095, 0.6605], ["O", 0.9917, 0.5741, 0.354], ["O", 0.6135, 0.3079, 0.8062], ["Ti", 0.3633, 0.7216, 0.8046], ["O", 0.1032, 0.5194, 0.1355], ["O", 0.4673, 0.3031, 0.4595], ["O", 0.0803, 0.9239, 0.927], ["O", 0.5064, 0.5724, 0.3902], ["O", 0.6176, 0.8162, 0.1637], ["N", 0.4666, 0.0407, 0.425]]}, "structure_after_r2scan": {"lattice_angstrom": [[10.892, 0.115, -0.215], [0.115, 10.998, -0.029], [-0.215, -0.029, 10.886]], "sites_fractional": [["O", 0.5417, 0.0163, 0.2049], ["Ti", 0.3414, 0.6119, 0.3517], ["O", 0.4221, 0.187, 0.8946], ["O", 0.6999, 0.1437, 0.4706], ["Tb", 0.5038, 0.2061, 0.2797], ["Tb", 0.6057, 0.7162, 0.5891], ["Ti", 0.8179, 0.4957, 0.5853], ["Ti", 0.6163, 0.6705, 0.2912], ["Ti", 0.9265, 0.8226, 0.9609], ["Ti", 0.8232, 0.95, 0.6633], ["O", 0.7967, 0.7107, 0.9781], ["N", 0.2126, 0.2362, 0.4635], ["O", 0.9233, 0.176, 0.921], ["O", 0.3088, 0.9669, 0.9212], ["O", 0.8034, 0.1334, 0.7127], ["O", 0.636, 0.0731, 0.9358], ["O", 0.2912, 0.9063, 0.1865], ["Ti", 0.3683, 0.1417, 0.5293], ["O", 0.8971, 0.3776, 0.4271], ["O", 0.6001, 0.813, 0.4022], ["O", 0.6868, 0.5099, 0.9222], ["N", 0.9715, 0.1176, 0.4106], ["O", 0.95, 0.4624, 0.9138], ["Ti", 0.6094, 0.4779, 0.7637], ["O", 0.7998, 0.681, 0.2763], ["N", 0.2357, 0.3829, 0.9852], ["O", 0.09, 0.2998, 0.2232], ["O", 0.4179, 0.7895, 0.6441], ["N", 0.8376, 0.1734, 0.2181], ["N", 0.6633, 0.3549, 0.3144], ["N", 0.7291, 0.5711, 0.4562], ["O", 0.9764, 0.6917, 0.8386], ["Ti", 0.8382, 0.5823, 0.871], ["Ti", 0.8457, 0.5143, 0.3265], ["Ti", 0.6959, 0.9485, 0.1668], ["Ti", 0.8595, 0.8098, 0.3838], ["O", 0.058, 0.7456, 0.0657], ["N", 0.4669, 0.5789, 0.8125], ["O", 0.3003, 0.3542, 0.7076], ["Ti", 0.1792, 0.1682, 0.2994], ["O", 0.4483, 0.7209, 0.2311], ["Ti", 0.8096, 0.0532, 0.9302], ["Ti", 0.2807, 0.2766, 0.8581], ["O", 0.281, 0.7275, 0.9647], ["N", 0.846, 0.9182, 0.8313], ["O", 0.202, 0.701, 0.2754], ["O", 0.5089, 0.1498, 0.6484], ["Ti", 0.2201, 0.8711, 0.0219], ["Tb", 0.5891, 0.677, 0.9908], ["O", 0.6047, 0.5569, 0.1613], ["Ti", 0.9911, 0.1821, 0.7591], ["Ti", 0.627, 0.9822, 0.4602], ["Tb", 0.9397, 0.3204, 0.0653], ["N", 0.6996, 0.3673, 0.5954], ["O", 0.2067, 0.8406, 0.7245], ["Ti", 0.5802, 0.4245, 0.4649], ["Ti", 0.9351, 0.0292, 0.2532], ["O", 0.0261, 0.0328, 0.6791], ["Ti", 0.2275, 0.385, 0.1532], ["N", 0.2971, 0.0424, 0.661], ["N", 0.2138, 0.0174, 0.4339], ["Ti", 0.6656, 0.3986, 0.1497], ["Ti", 0.4377, 0.8833, 0.2799], ["O", 0.8357, 0.4583, 0.168], ["N", 0.2313, 0.6046, 0.745], ["N", 0.8772, 0.8242, 0.5591], ["Ti", 0.1856, 0.0034, 0.7952], ["Ti", 0.2841, 0.8822, 0.5679], ["O", 0.3478, 0.8182, 0.4069], ["O", 0.1003, 0.0347, 0.2122], ["Tb", 0.0978, 0.4156, 0.4883], ["O", 0.2763, 0.54, 0.4937], ["O", 0.0282, 0.268, 0.6249], ["Ti", 0.1709, 0.8835, 0.332], ["Tb", 0.1334, 0.5747, 0.9358], ["Ti", 0.0944, 0.1163, 0.5306], ["Tb", 0.4827, 0.0003, 0.7958], ["Ti", 0.0552, 0.6638, 0.2184], ["Ti", 0.6638, 0.21, 0.6422], ["N", 0.0003, 0.8388, 0.2991], ["N", 0.1484, 0.1716, 0.8358], ["N", 0.7734, 0.9512, 0.3249], ["O", 0.1482, 0.8055, 0.4981], ["Ti", 0.8211, 0.2263, 0.374], ["O", 0.5139, 0.5179, 0.6079], ["N", 0.6504, 0.9352, 0.6251], ["Ti", 0.5835, 0.2375, 0.9535], ["N", 0.7447, 0.5883, 0.7145], ["N", 0.848, 0.9566, 0.0705], ["O", 0.734, 0.2903, 0.0236], ["O", 0.5004, 0.816, 0.8742], ["Tb", 0.0532, 0.7176, 0.6485], ["O", 0.5229, 0.3078, 0.097], ["O", 0.9847, 0.5307, 0.6107], ["O", 0.3277, 0.4867, 0.2471], ["O", 0.3087, 0.2272, 0.2175], ["Ti", 0.3427, 0.5078, 0.6678], ["O", 0.004, 0.568, 0.3539], ["O", 0.6102, 0.308, 0.8018], ["Ti", 0.3615, 0.7219, 0.8025], ["O", 0.1033, 0.5191, 0.1347], ["O", 0.4701, 0.3004, 0.4598], ["O", 0.0844, 0.9224, 0.9263], ["O", 0.5085, 0.582, 0.3962], ["O", 0.6364, 0.8007, 0.1525], ["N", 0.4614, 0.0363, 0.424]]}, "run_times": ["r²SCAN and HSE06 on the channel's crystal in our DFT code (4 atoms): 11 s on 16 vCPUs (Intel Xeon).", "melt, quench and vibrations of the glass with PET-MAD, 6 runs (106 atoms): 1,986 to 2,286 s each on 4 vCPUs (AMD EPYC).", "r²SCAN relaxation of the glass in our DFT code, 6 runs (106 atoms): 221 to 423 s each on 16 vCPUs (Intel Xeon).", "levels of the glass in our DFT code, once with HSE06 and twice with dielectric-dependent PBE0, 6 runs (106 atoms): 435 to 721 s each on 16 vCPUs (Intel Xeon).", "melt and quench of the insulator on the channel with PET-MAD, 10 runs (282 atoms): 935 to 2,429 s each on 16 vCPUs (AMD EPYC, Intel Xeon).", "r²SCAN relaxation of the stack in our DFT code, 10 runs (372 atoms): 418 to 1,130 s each on 16 vCPUs (Intel Xeon)."]}